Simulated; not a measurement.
{"formula": "Cd2V2O7", "space_group": "C2/m", "property": "Seebeck coefficient against doping and temperature", "of": {"carriers": "electrons"}, "method": {"name": "Boltzmann equation at a constant relaxation time, on r²SCAN's bands with spin–orbit coupling", "program": "The DFT code and BoltzTraP2 26.3.1", "known_error": "In our only tests with gaps over 1 eV in r²SCAN, on three oxides and TiCoSb, whose gaps reach 2.2 eV, it fell short of all 14 measured coefficients, typically by a third."}, "notes": ["BoltzTraP2 interpolated the bands from 285 k-points that symmetry leaves distinct, and misses further points near the edges by about 1 meV.", "Each mass is that of one parabolic band with as many electrons and the same conductivity or Seebeck coefficient.", "The values without an axis are for grains of all orientations side by side. In so low a symmetry the axes are the conductivity's principal ones, which are found anew at each doping and temperature.", "While one sign of carrier conducts, the coefficient depends on how the relaxation time changes with energy, and not on its length. The second set of values has scattering in proportion to the density of states, which in doped crystals missed measurements by more, nearly always falling short, and sometimes had the wrong sign.", "Doping only moves the Fermi level in the static crystal's bands, which is crude at 10²¹ per cm³. Phonon drag and polarons are left out, and whether the crystal can be so doped or so heated isn't calculated.", "The remaining notes are on the crystal's structure and ground state.", "In our tests on thirteen oxides of pentavalent V, the gap in r²SCAN was from 13% narrower than the measured one to 30% wider, and more often wider."], "caution": "Some of these results are doubtful; see the notes after them.", "values": {"net_doping_per_cm3": [1e+18, 1e+19, 1e+20, 1e+21], "seebeck_coefficient_microvolt_per_K": {"300 K": [-628, -430, -239, -95], "600 K": [-732, -534, -338, -159], "900 K": [-781, -582, -385, -193]}, "seebeck_coefficient_with_scattering_by_density_of_states_microvolt_per_K": {"300 K": [-562, -365, -176, -30], "600 K": [-657, -459, -264, -89], "900 K": [-716, -518, -321, -136]}, "seebeck_coefficient_by_axis_microvolt_per_K": {"best conducting": {"300 K": [-628, -430, -239, -96], "600 K": [-733, -535, -339, -160], "900 K": [-781, -583, -385, -193]}, "second": {"300 K": [-626, -429, -237, -92], "600 K": [-726, -528, -331, -151], "900 K": [-773, -575, -377, -185]}, "third": {"300 K": [-629, -432, -241, -99], "600 K": [-739, -541, -345, -168], "900 K": [-790, -592, -395, -204]}}, "conductivity_over_relaxation_time_1e18_per_ohm_m_s": {"300 K": [0.016, 0.16, 1.5, 13], "600 K": [0.012, 0.12, 1.2, 11], "900 K": [0.0097, 0.097, 0.96, 8.6]}, "conductivity_over_relaxation_time_by_axis_1e18_per_ohm_m_s": {"best conducting": {"300 K": [0.023, 0.23, 2.3, 19], "600 K": [0.019, 0.19, 1.8, 16], "900 K": [0.015, 0.15, 1.4, 13]}, "second": {"300 K": [0.014, 0.14, 1.4, 11], "600 K": [0.011, 0.11, 1.1, 9.2], "900 K": [0.0083, 0.083, 0.82, 7.3]}, "third": {"300 K": [0.0093, 0.092, 0.9, 7.7], "600 K": [0.0075, 0.075, 0.74, 6.6], "900 K": [0.0061, 0.061, 0.61, 5.6]}}, "fermi_level_above_the_conduction_band_bottom_eV": {"300 K": [-0.12, -0.06, 0.0, 0.11], "600 K": [-0.31, -0.19, -0.07, 0.07], "900 K": [-0.53, -0.35, -0.17, 0.02]}, "conductivity_mass_in_electron_masses": {"300 K": [1.8, 1.8, 1.8, 2.2], "600 K": [2.3, 2.3, 2.3, 2.7], "900 K": [2.9, 2.9, 2.9, 3.3]}, "seebeck_mass_in_electron_masses": {"300 K": [2.8, 2.8, 2.9, 3.4], "600 K": [3.2, 3.2, 3.2, 3.3], "900 K": [3.1, 3.1, 3.1, 3.0]}, "highest_power_factor_over_relaxation_time_1e10_W_per_m_K2_s": {"300 K": 12, "600 K": 27, "900 K": 32}, "doping_at_that_power_factor_per_cm3": {"300 K": 9e+20, "600 K": 1e+21, "900 K": 1e+21}, "seebeck_coefficient_at_that_power_factor_microvolt_per_K": {"300 K": -102, "600 K": -162, "900 K": -193}, "gap_of_these_bands_eV": 2.85}, "structure": {"cell": {"a": 7.049, "b": 9.028, "c": 4.991, "beta": 103.09}, "sites": [["Cd", "4g", 0, 0.3059, 0], ["V", "4i", 0.2267, 0, 0.4083], ["O", "2c", 0, 0, 0.5], ["O", "4i", 0.3949, 0, 0.7113], ["O", "8j", 0.2376, 0.1552, 0.2203]], "relaxed_in": "r²SCAN", "starting_structure": "a calculated one from the Materials Project"}, "ground_state": {"method": "r²SCAN", "program": "dft", "energy_above_hull_meV_per_atom": 0, "magnetic_order": "none"}, "notes_on_the_results": {"notes": ["The bands have a gap of 2.85 eV, against a gap of 2.85 eV without spin–orbit coupling.", "Within 0.3 eV of their bottom, the conduction bands have minima at a point near k = (0.5, 0, −0.21) (2 valleys) and at the zone-boundary point k = (0, 1, 0) (one valley, 0.12 eV higher). Here k is in the reciprocal axes of the conventional cell. Valleys with a barrier of under 15 meV between them count as one.", "The highest power factor is sought among the dopings of 10¹⁷ to 10²¹ per cm³ that give the coefficient the carriers' own sign, and leave the Fermi level within 0.5 eV of the gap. At 900 K it is still rising at one of those limits."]}, "run_times": {"this_property": ["r²SCAN+SOC single point with band energies, 2 runs (11 atoms, 60 k-points): 16 s (bands at 89 k-points) and 24 s (bands at 236 k-points) on 16 vCPUs (AMD EPYC).", "BoltzTraP2, band interpolation and Boltzmann transport (11 atoms, 11 bands, 285 irreducible k-points): 6 s on 4 vCPUs (AMD EPYC).", "BoltzTraP2, band interpolation and search for valleys (11 atoms, 11 bands, 285 irreducible k-points): 2 s on 4 vCPUs (AMD EPYC).", "Together these used 11 vCPU-minutes."]}}